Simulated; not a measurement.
{"formula": "Sr2La2CoW2O12", "space_group": "R-3m", "property": "phonon spectrum", "method": {"name": "harmonic phonons by finite displacements in r²SCAN+U", "program": "Our DFT code for the forces and phonopy 4.13 for the interpolation, with our own scripts for the force constants and sums", "known_error": "In our tests of r²SCAN, 11 of 136 crystals with a measured structure had an imaginary mode, and in 7 crystals whose lowest mode was at 20i to 73i cm⁻¹, VASP's lay within 9 cm⁻¹ of it."}, "notes": ["The force constants are from frozen waves at 4 distinct wavevectors, on a superlattice that is at least 11 Å across.", "The LO–TO splitting is from Born charges and ε∞ found by perturbation theory in our DFT code with PBEsol+U, on the crystal as relaxed in PBEsol+U, with a U of 3.32 eV on Co and 6.2 eV on W, so the longitudinal modes and the highest frequency are less sure than the rest.", "The zone's boundary is listed only where a wave doubles the cell.", "The dispersion's lines are in the reciprocal axes of the conventional cell, and run from Γ up to the wave that doubles the primitive cell. A point with * is interpolated, which is least sure for the lowest branches, and can make a real mode imaginary. At ζ = 0 the longitudinal modes have their shift for that direction.", "A negative frequency is an imaginary one.", "Wavevectors q are in the reciprocal axes of the conventional cell.", "The values leave out spin–orbit coupling.", "The remaining notes are on the crystal's structure and ground state.", "In our tests on oxides, the gap in r²SCAN with a U missed measured ones by 0.5 eV on average, and was about as often too wide as too narrow.", "r²SCAN+U can choose the wrong magnetic order, or give one to a crystal that really has none."], "caution": "Some of these results are doubtful; see the notes after them.", "structure": {"cell": {"a": 5.587, "c": 26.792}, "sites": [["Sr", "6c", 0, 0, 0.1356], ["La", "6c", 0, 0, 0.2923], ["Co", "3a", 0, 0, 0], ["W", "6c", 0, 0, 0.4222], ["O", "18h", 0.1558, 0.8442, 0.6261], ["O", "18h", 0.165, 0.835, 0.212]], "relaxed_in": "r²SCAN+U (U = 2.3 eV on Co and 3 eV on W)", "starting_structure": "a calculated one from the Open Quantum Materials Database"}, "values": {"has_imaginary_modes": true, "most_imaginary_frequency_cm-1": -190, "most_imaginary_at": "Γ", "highest_frequency_cm-1": 872, "optical_frequencies_at_gamma_cm-1": [-190, -123, -123, -48, 57, 57, 71, 71, 87, 87, 98, 104, 104, 111, 113, 122, 122, 127, 127, 133, 144, 170, 200, 236, 238, 238, 244, 244, 265, 265, 277, 277, 287, 299, 299, 413, 413, 423, 423, 434, 438, 461, 551, 551, 629, 629, 653, 685, 685, 695, 695, 771, 861, 869], "frequencies_at_zone_boundary_cm-1": {"q = (0, 0, 3/2)": [-180, -132, -132, -106, 34, 34, 51, 51, 53, 53, 75, 87, 87, 97, 117, 117, 118, 119, 124, 124, 131, 131, 150, 165, 171, 190, 204, 204, 243, 259, 259, 265, 265, 278, 278, 314, 314, 402, 402, 422, 423, 429, 429, 436, 467, 551, 551, 629, 629, 685, 685, 694, 694, 741, 776, 866, 872], "q = (1/2, 0, 1/2)": [-131, -73, 39, 53, 67, 67, 74, 75, 77, 83, 83, 85, 88, 112, 119, 121, 122, 133, 152, 156, 164, 170, 181, 189, 195, 214, 223, 236, 240, 248, 266, 271, 271, 304, 308, 333, 354, 370, 377, 400, 409, 410, 425, 462, 470, 552, 586, 592, 620, 649, 685, 698, 736, 764, 802, 847, 853], "q = (0, 1/2, 1)": [-126, -61, 30, 49, 64, 67, 67, 70, 79, 82, 83, 88, 89, 101, 113, 118, 120, 136, 138, 149, 159, 166, 171, 189, 214, 229, 229, 234, 245, 248, 267, 282, 283, 298, 312, 331, 343, 368, 368, 401, 405, 421, 426, 467, 467, 551, 594, 605, 621, 632, 683, 699, 736, 763, 800, 848, 852]}, "dispersion_cm-1": {"(ζ, 0, 0)": {"ζ = 0": [-190, -123, -123, -48, 0, 0, 0, 57, 71, 71, 80, 87, 90, 98, 104, 111, 113, 122, 122, 127, 127, 133, 144, 164, 170, 200, 236, 238, 238, 244, 246, 265, 267, 277, 287, 299, 299, 405, 413, 416, 423, 423, 434, 438, 461, 551, 551, 629, 653, 654, 685, 685, 695, 771, 774, 861, 869], "ζ = 3/4*": [-146, -137, -50, 30, 48, 55, 59, 65, 76, 83, 85, 87, 93, 104, 110, 119, 121, 123, 131, 133, 141, 150, 159, 165, 195, 204, 219, 231, 235, 256, 263, 264, 285, 293, 300, 313, 315, 390, 396, 404, 417, 424, 430, 453, 464, 551, 567, 624, 625, 654, 687, 695, 717, 755, 790, 857, 861], "ζ = 3/2": [-126, -61, 30, 49, 64, 67, 67, 70, 79, 82, 83, 88, 89, 101, 113, 118, 120, 136, 138, 149, 159, 166, 171, 189, 214, 229, 229, 234, 245, 248, 267, 282, 283, 298, 312, 331, 343, 368, 368, 401, 405, 421, 426, 467, 467, 551, 594, 605, 621, 632, 683, 699, 736, 763, 800, 848, 852]}, "(ζ, ζ, 0)": {"ζ = 0": [-190, -123, -123, -48, 0, 0, 0, 57, 71, 71, 80, 87, 90, 98, 104, 111, 113, 122, 122, 127, 127, 133, 144, 164, 170, 200, 236, 238, 238, 244, 246, 265, 267, 277, 287, 299, 299, 405, 413, 416, 423, 423, 434, 438, 461, 551, 551, 629, 653, 654, 685, 685, 695, 771, 774, 861, 869], "ζ = 1/3*": [-81, -69, 55, 60, 66, 70, 75, 80, 81, 84, 88, 90, 103, 106, 124, 130, 135, 139, 142, 148, 148, 159, 164, 187, 201, 232, 234, 235, 253, 262, 273, 276, 294, 302, 317, 322, 334, 358, 381, 388, 405, 418, 427, 464, 466, 568, 575, 588, 627, 640, 685, 693, 739, 787, 788, 847, 847], "ζ = 1/2": [-126, -61, 30, 49, 64, 67, 67, 70, 79, 82, 83, 88, 89, 101, 113, 118, 120, 136, 138, 149, 159, 166, 171, 189, 214, 229, 229, 234, 245, 248, 267, 282, 283, 298, 312, 331, 343, 368, 368, 401, 405, 421, 426, 467, 467, 551, 594, 605, 621, 632, 683, 699, 736, 763, 800, 848, 852]}, "(0, 0, ζ)": {"ζ = 0": [-190, -123, -123, -48, 0, 0, 0, 57, 57, 71, 71, 87, 87, 98, 104, 104, 113, 122, 122, 127, 127, 133, 144, 159, 170, 200, 238, 238, 238, 244, 244, 265, 265, 277, 277, 299, 299, 407, 413, 413, 423, 423, 434, 438, 464, 551, 551, 629, 629, 685, 685, 695, 695, 737, 771, 869, 869], "ζ = 3/4*": [-186, -128, -128, -84, 24, 24, 48, 53, 53, 65, 65, 86, 86, 98, 111, 111, 111, 124, 124, 129, 129, 139, 150, 152, 170, 196, 216, 216, 241, 256, 256, 265, 265, 277, 277, 307, 307, 407, 407, 412, 427, 427, 432, 437, 465, 551, 551, 629, 629, 685, 685, 695, 695, 739, 773, 867, 871], "ζ = 3/2": [-180, -132, -132, -106, 34, 34, 51, 51, 53, 53, 75, 87, 87, 97, 117, 117, 118, 119, 124, 124, 131, 131, 150, 165, 171, 190, 204, 204, 243, 259, 259, 265, 265, 278, 278, 314, 314, 402, 402, 422, 423, 429, 429, 436, 467, 551, 551, 629, 629, 685, 685, 694, 694, 741, 776, 866, 872]}}, "density_of_states": {"bin_width_cm-1": 50, "percent_of_modes": [3, 16, 13, 7, 8, 9, 5, 4, 7, 3, 0, 4, 4, 4, 2, 3, 1, 3], "percent_imaginary": 4.3}, "mean_frequency_cm-1": null, "zero_point_energy_meV_per_atom": null, "vibrational_entropy_J_per_K_mol_atoms": null, "isochoric_heat_capacity_J_per_K_mol_atoms": null}, "ground_state": {"method": "r²SCAN+U", "program": "our DFT code", "energy_above_hull_meV_per_atom": 37, "magnetic_order": "ferromagnetic", "kind_of_order_is_decided_in_this_method": false}, "notes_on_the_results": {"notes": ["There are imaginary modes at 4 of the 4 wavevectors that were calculated. The lowest calculated mode is 190i cm⁻¹ at Γ. It has 100% of its kinetic energy on O, and moves the atoms mostly perpendicular to c. O moves furthest. So the crystal would distort at 0 K, unless zero-point motion prevents it. Heat can make such a structure stable, which harmonic phonons can't show.", "The optical frequencies at Γ are without the shift of the longitudinal modes, which takes none above the highest.", "The sums over the modes don't count as values, since they need every mode to be real. With every imaginary mode, which is 4.3% of all, taken as a real one of the same size, the sums over the zone give a mean frequency of 310 cm⁻¹, a zero-point energy of 57.7 meV per atom, and at 298 K an entropy of 25.8 and a heat capacity of 20.0 J/(K·mol of atoms). The lowest gap in the spectrum runs from 471 to 551 cm⁻¹.", "The forces are those of its calculated ferromagnetic order at 0 K.", "The remaining notes are on the crystal's structure and ground state.", "The magnetic order is undecided, since the lowest states are too close to rank with confidence."]}, "run_times": {"this_property": ["Our DFT code, r²SCAN+U single point (19 atoms, 128 k-points, spin-polarised): 41 s on 4 vCPUs (AMD EPYC).", "Our DFT code, r²SCAN+U single point, 60 runs (spin-polarised): from 39 s (19 atoms, 128 k-points) to 3.2 min (38 atoms, 64 k-points) on 16 vCPUs (AMD EPYC), summing to 2.0 h.", "Our DFT code, PBEsol+U single point, 5 runs (19 atoms, spin-polarised): from 5 s (25 k-points, light settings) to 19 s (196 k-points) on 4 vCPUs (AMD EPYC), summing to 46 s.", "Our DFT code, PBEsol+U search for the lowest filling of the orbitals, 2 runs (19 atoms, 16 k-points, spin-polarised, light settings): 5 to 24 s each on 4 vCPUs (AMD EPYC).", "Our DFT code, PBEsol+U relaxation (19 atoms, 32 k-points, spin-polarised, 7 steps): 21 s on 4 vCPUs (AMD EPYC).", "Our DFT code, PBEsol+U single point with band energies, 2 runs (19 atoms, 196 k-points, spin-polarised): 14 s (bands at 13 k-points) and 15 s (bands at 37 k-points) on 16 vCPUs (AMD EPYC).", "Our DFT code, PBEsol+U DFPT permittivity and Born charges with their ground state (19 atoms, 64 k-points, 128-point k-mesh for the field's response in a reduced basis, spin-polarised): 2.7 min on 16 vCPUs (AMD EPYC).", "phonopy, phonon spectrum and thermal properties from given force constants (19 atoms): 15 s on 4 vCPUs (Intel Xeon).", "phonopy, phonon density of states from given force constants (19 atoms): 6 s on 4 vCPUs (Intel Xeon).", "phonopy, phonon dispersion from given force constants (19 atoms): 2 s on 4 vCPUs (Intel Xeon).", "Together these used 33 vCPU-hours."]}}